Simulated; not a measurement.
{"formula": "Ca3Ni8Ag", "space_group": "R3m", "property": "magnetic ground state among collinear orders", "method": {"name": "r²SCAN", "program": "dft", "known_error": "On metals of V to Ni other than oxides and halides in our tests, it told rightly whether a magnet has a net moment or is an antiferromagnet in 82 of 96, made strong magnets' net moments 14% too large on average, and gave moments to 13 of 22 that have no magnetic order. Its competing phases and elements may have used any of our builds. Put on one zero, their energies agreed within 0.13 meV per atom in nine of ten, but about one magnetic run in fifty ended in another state."}, "notes": ["The moments are spins alone, and a site's is that within a sphere whose radius is about 0.4 of its atom's shortest bond.", "A label such as Ca1 counts that element's sites, in the structure's order.", "Moments that are too large can reverse the polarisation's sign, as they do in iron.", "In our tests r²SCAN made most magnetic metals' net moments too large, a few by over half. A weak moment can be several times too large, and even a large one may not be real."], "caution": "Some of these results are doubtful; see the notes after them.", "values": {"magnetic_order": "ferromagnetic", "kind_of_order_is_decided_in_this_method": false, "net_moment_μB_per_formula_unit": 2.5, "magnetisation_T": 0.17, "site_moments_μB": {"Ca1": -0.03, "Ca2": -0.04, "Ca3": -0.04, "Ni1": 0.4, "Ni2": 0.36, "Ni3": 0.41, "Ni4": 0.35}, "spin_polarisation_at_fermi_level_percent": -40, "list_of_orders": [{"order": "parallel spins", "energy_meV_per_magnetic_atom": 0}, {"order": "spins opposed in none of the Ni1–Ni3 pairs at 2.46 Å and all of the Ni3–Ni4 pairs at 4.37 Å (0.3 μB on only 7/8 of the Ni)", "energy_meV_per_magnetic_atom": 2.5}, {"order": "spins opposed in none of the Ni1–Ni3 pairs at 2.46 Å and half of the Ni1–Ni2 pairs at 4.97 Å (0.3 μB on only 5/8 of the Ni)", "energy_meV_per_magnetic_atom": 4.2}, {"order": "spins opposed in all of the Ni1–Ni3 pairs at 2.46 Å, none of the Ni3–Ni4 pairs at 4.37 Å and half of the Ni1–Ni2 pairs at 4.97 Å (0.2 μB on Ni)", "energy_meV_per_magnetic_atom": 4.6}]}, "structure": {"cell": {"a": 4.96, "c": 24.376}, "sites": [["Ca", "3a", 0, 0, 0], ["Ca", "3a", 0, 0, 0.128], ["Ca", "3a", 0, 0, 0.5085], ["Ni", "3a", 0, 0, 0.3159], ["Ni", "3a", 0, 0, 0.8162], ["Ni", "9b", 0.1664, 0.8336, 0.9008], ["Ni", "9b", 0.1681, 0.8319, 0.3979], ["Ag", "3a", 0, 0, 0.6302]], "relaxed_in": "r²SCAN", "starting_structure": "a calculated one from the Alexandria database"}, "ground_state": {"method": "r²SCAN", "program": "dft", "energy_above_hull_meV_per_atom": 56}, "notes_on_the_results": {"notes": ["By their coarse meshes of k-points, the list's energies can be several meV off.", "The polarisation is averaged over about 0.1 eV, and is negative since it favours the minority spin.", "The magnetic order is undecided, since the lowest states are too close to rank with confidence. One of them has opposed spins and no net moment, and the values are for another. DFT often gives a metal weak moments that the real one lacks, so this one's may not be real.", "This is the lowest state found from 19 collinear starts. The list's distances and energies, per Ni, are from rougher runs with fewer k-points, on the structure relaxed from parallel spins. With the full k-points, and relaxed only where that promised a gain, the best other state lies 2.8 meV per Ni higher. The list leaves out the state without moments, which lies at +8.2."]}}